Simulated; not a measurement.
{"formula": "LaNi2Zn2", "space_group": "I4/mmm", "property": "relaxed structure and formation energy", "method": {"name": "r²SCAN", "program": "dft", "known_error": "On alloys and other crystals with few anions or none in our tests, it missed measured formation enthalpies by 0.05 eV per atom and volumes by 1.5% on average. Its competing phases and elements may have used any of our builds. Put on one zero, their energies agreed within 0.13 meV per atom in nine of ten, but about one magnetic run in fifty ended in another state."}, "notes": ["A learned potential took the relaxation's first steps, and DFT finished it. No distortion of lower symmetry was looked for, except any that an order of spins or orbitals brings, so the crystal may be unstable against one.", "The hull is built from a list of measured and predicted phases of these elements, in the same method. Most of those were relaxed by a learned potential and then loosely by DFT, which in a few left the potential's cell as it was.", "In our tests the cohesive energies of 22 transition metals missed by 0.4 eV per atom on average, and a compound carries its elements' errors in proportion.", "The states at the Fermi level are averaged over about 0.1 eV.", "The formation energy is relative to double hcp La, ferromagnetic fcc Ni and hcp Zn.", "Our list of phases has no other structure of this formula, so none was compared."], "structure": {"cell": {"a": 3.98, "c": 10.692}, "sites": [["La", "2a", 0, 0, 0], ["Ni", "4e", 0, 0, 0.3876], ["Zn", "4d", 0, 0.5, 0.25]], "relaxed_in": "r²SCAN", "before_relaxation": {"source": "a calculated one from the Open Quantum Materials Database", "space_group": "I4/mmm", "cell": {"a": 3.978, "c": 10.904}, "sites": [["La", "2a", 0, 0, 0], ["Ni", "4e", 0, 0, 0.3897], ["Zn", "4d", 0, 0.5, 0.25]]}}, "values": {"formation_energy_eV_per_atom": -0.317, "energy_above_hull_meV_per_atom": 64, "cohesive_energy_eV_per_atom": 3.55, "band_gap_eV": 0.0, "states_at_fermi_level_per_eV_per_atom": 0.55, "unenhanced_sommerfeld_coefficient_mJ_per_K2_per_mol_of_atoms": 1.29, "density_g_per_cm3": 7.59, "volume_Å3_per_atom": 16.94, "magnetic_order": "none", "dimensions_of_bonding": 3, "is_polar": false, "nearest_neighbours_Å": {"Ni–Ni": 2.4, "Ni–Zn": 2.48, "La–Ni": 3.06}, "neighbours": {"La": "8 Ni at 3.06 Å, 8 Zn at 3.33 Å and 4 La at 3.98 Å", "Ni": "1 Ni at 2.40 Å, 4 Zn at 2.48 Å and 4 La at 3.06 Å", "Zn": "4 Ni at 2.48 Å, 4 Zn at 2.81 Å and 4 La at 3.33 Å [distorted cuboctahedron]"}, "lowest_mixture_of_other_formulas": [{"formula": "LaNi3Zn2", "space_group": "P6/mmm", "share_of_atoms": 0.6, "formation_energy_eV_per_atom": -0.365, "structure_is_by_analogy": true}, {"formula": "LaNiZn2", "space_group": "Cmcm", "share_of_atoms": 0.4, "formation_energy_eV_per_atom": -0.406, "structure_is_by_analogy": true}], "energy_above_that_mixture_meV_per_atom": 64}, "notes_on_the_results": {"notes": ["The relaxed crystal is itself among the listed phases, one from OQMD.", "No lower state came from starting with parallel or opposed spins."]}, "run_times": {"relaxation_and_ground_state": ["The learned potential PET-OMat, first guess at the structure, which DFT may not use (5 atoms): 9 s on 4 vCPUs (Intel Xeon).", "r²SCAN single point, 12 runs: from 6 s (5 atoms, 392 k-points, light settings) to 15 s (10 atoms, 200 k-points, spin-polarised, light settings) on 4 vCPUs (AMD EPYC), summing to 2.2 min.", "r²SCAN relaxation (5 atoms, 512 k-points, 6 steps): 17 s on 4 vCPUs (AMD EPYC).", "r²SCAN single point with band energies (5 atoms, 512 k-points, bands at 210 k-points): 13 s on 4 vCPUs (AMD EPYC).", "Together these used 11 vCPU-minutes."]}}